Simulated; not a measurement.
{"formula": "CePu4O10", "space_group": "I4/mmm", "property": "electric field gradients and quadrupole couplings", "method": {"name": "r²SCAN+U (U = 1 eV on Ce and 1 eV on Pu)", "program": "dft", "known_error": "In our tests on 74 crystals, none a known magnet or with a U, 83 quadrupole couplings lay typically 10% from the measured ones, but small ones can be far off, and in four salts with nearly degenerate d orbitals Fe's Mössbauer splittings were mostly 1.6 to 3 times too large."}, "notes": ["The gradients are for atoms at rest. Vzz is the tensor's principal value of largest size. A coupling is the size of eQVzz/h, for the isotope's tabulated quadrupole moment Q (Stone, IAEA, INDC(NDS)-0833, 2021). A site's number counts its element's sites in the structure's order.", "Spin–orbit coupling is left out, which can move the gradients at and beside Ce and Pu. In our tests it moved some heavy elements' by next to nothing, and Bi's in Bi₂Se₃ by over half.", "The remaining notes are on the crystal's structure and ground state.", "In our tests on UO₂, CeO₂ and CeF₃, the gap in r²SCAN+U was about 1 to 3 eV too narrow (against the measured gaps in Chen and Kaltsoyannis, J. Phys. Chem. C 126, 11426, 2022; Lukens et al., Chemical Science, 2023; and Itoh et al., Journal of Luminescence, 2009).", "With spin–orbit coupling a gap in r²SCAN+U is usually too narrow, so it needn't be nearer the real one than the gap without.", "r²SCAN+U can choose the wrong magnetic order, or give one to a crystal that really has none."], "caution": "The crystal's structure or ground state is in some doubt; see the notes after the results.", "structure": {"cell": {"a": 3.829, "c": 27.069}, "sites": [["Ce", "2a", 0, 0, 0], ["Pu", "4e", 0, 0, 0.2001], ["Pu", "4e", 0, 0, 0.3997], ["O", "4d", 0, 0.5, 0.25], ["O", "8g", 0, 0.5, 0.0505], ["O", "8g", 0, 0.5, 0.1502]], "relaxed_in": "r²SCAN+U (U = 1 eV on Ce and 1 eV on Pu)", "starting_structure": "a guess, made by putting other elements into another crystal's structure, and relaxing or resizing it with learned potentials"}, "values": {"sites": {"Ce": {"Vzz_1e21_V_per_m2": null}, "Pu1": {"Vzz_1e21_V_per_m2": null}, "Pu2": {"Vzz_1e21_V_per_m2": null}, "O1": {"Vzz_1e21_V_per_m2": -1.17, "asymmetry": 0.57, "isotope": "17O", "quadrupole_coupling_size_MHz": 0.722, "highest_NQR_line_MHz": 0.205}, "O2": {"Vzz_1e21_V_per_m2": 0.85, "asymmetry": 0.45, "isotope": "17O", "quadrupole_coupling_size_MHz": 0.526, "highest_NQR_line_MHz": 0.152}, "O3": {"Vzz_1e21_V_per_m2": -1.2, "asymmetry": 0.55, "isotope": "17O", "quadrupole_coupling_size_MHz": 0.74, "highest_NQR_line_MHz": 0.211}}}, "ground_state": {"method": "r²SCAN+U", "program": "dft", "energy_above_hull_meV_per_atom": 2, "magnetic_order": "antiferromagnetic"}, "notes_on_the_results": {"notes": ["In 10²¹ V/m², Vzz comes out as −1.63 (asymmetry 0.06) at Ce, +9.1 (asymmetry 0.40) at Pu1 and +10.4 (asymmetry 0.10) at Pu2. That isn't given as a value, since the f shell may be partly filled, and this calculation can't be relied on for which of its orbitals are filled.", "By Löwdin's projections, O1's p orbital along the axis of Vzz holds 1.63 electrons, and the two across it 1.60 each on average; O2's p orbital along the axis of Vzz holds 1.60 electrons, and the two across it 1.61 each on average; O3's p orbital along the axis of Vzz holds 1.63 electrons, and the two across it 1.60 each on average. These counts move charge from anions to cations, so they compare only between sites with like neighbours, and to about 0.03 electron. In our tests an imbalance of under 0.2 electron followed the gradient poorly.", "The gradients are those of the magnetic state, whose order, uneven filling of the orbitals or slight distortion can give a site a gradient or an asymmetry that the structure's symmetry forbids. Where it makes a site's atoms differ, the largest is given. Vzz runs from −1.17 to +0.54 at O1, from −0.62 to +0.85 at O2, from −1.20 to +0.52 at O3 and from +10.0 to +10.4 at Pu2. An NQR line leaves out the hyperfine field of that order, which would split it.", "The remaining notes are on the crystal's structure and ground state.", "The ground state's moments on plutonium are the spins alone, without the orbital moments that spin–orbit coupling brings. The real moments on plutonium, and their order, may be quite different, or they may vanish.", "An order of the f orbitals shifts atoms by up to 0.04 Å, which is averaged out in the structure that is given.", "The electrons with a U may settle in several states, and this is the lowest that a search found in this cell.", "The ground state's band edges weren't searched for again with spin–orbit coupling, so its gap with that may be too wide."]}, "run_times": {"this_property": ["r²SCAN+U single point with electric field gradients (30 atoms, 128 k-points, spin-polarised): 4.9 min on 16 vCPUs (AMD EPYC).", "r²SCAN+U single point (30 atoms, 128 k-points, spin-polarised): 4.4 min on 16 vCPUs (AMD EPYC).", "Together these used 2.5 vCPU-hours."]}}